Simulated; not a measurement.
{"formula": "Ba5Ir2O10", "space_group": "C222_1", "property": "electric field gradients and quadrupole couplings", "method": {"name": "r²SCAN", "program": "dft", "known_error": "These runs use the DFT code's usual PAW data, as the ground state did."}, "notes": ["The gradients are for atoms at rest. Vzz is the tensor's principal value of largest size. A coupling is the size of eQVzz/h, for the isotope's tabulated quadrupole moment Q (Stone, IAEA, INDC(NDS)-0833, 2021). A site's number counts its element's sites in the structure's order.", "Spin–orbit coupling is left out, which can move the gradients at and beside Ir. In our tests it moved some heavy elements' by next to nothing, and Bi's in Bi₂Se₃ by over half.", "The gradients are those of the magnetic state, whose order, uneven filling of the orbitals or slight distortion can give a site a gradient or an asymmetry that the structure's symmetry forbids. Where it makes a site's atoms differ, the largest is given. An NQR line leaves out the hyperfine field of that order, which would split it.", "The gradient at Ir depends on how its open d shell is filled, which spin–orbit coupling, left out here, can change. In our tests on four salts of Fe with nearly degenerate d orbitals, the splittings were mostly 1.6 to 3 times too large.", "The remaining notes are on the crystal's structure and ground state.", "The magnetic orders were compared without spin–orbit coupling, which is strong on Ir, and can change which is lowest.", "r²SCAN can choose the wrong magnetic order, or give one to a crystal that really has none."], "caution": "The crystal's structure or ground state is in some doubt; see the notes after the results.", "values": {"sites": {"Ba1": {"Vzz_1e21_V_per_m2": -1.96, "asymmetry": 0.27, "isotope": "137Ba", "quadrupole_coupling_size_MHz": 11.2, "highest_NQR_line_MHz": 5.67}, "Ba2": {"Vzz_1e21_V_per_m2": -13.6, "asymmetry": 0.16, "isotope": "137Ba", "quadrupole_coupling_size_MHz": 77.5, "highest_NQR_line_MHz": 38.9}, "Ba3": {"Vzz_1e21_V_per_m2": -19.1, "asymmetry": 0.73, "isotope": "137Ba", "quadrupole_coupling_size_MHz": 109, "highest_NQR_line_MHz": 59.2}, "Ir": {"Vzz_1e21_V_per_m2": 31.2, "asymmetry": 0.18, "Vzz_axis": "at 39° to its shortest bond (to O)", "isotope": "191Ir", "quadrupole_coupling_size_MHz": 615, "highest_NQR_line_MHz": 309}, "O1": {"Vzz_1e21_V_per_m2": -3.93, "asymmetry": 0.3, "isotope": "17O", "quadrupole_coupling_size_MHz": 2.43, "highest_NQR_line_MHz": 0.717}, "O2": {"Vzz_1e21_V_per_m2": -6.69, "asymmetry": 0.0, "isotope": "17O", "quadrupole_coupling_size_MHz": 4.14, "highest_NQR_line_MHz": 1.24}, "O3": {"Vzz_1e21_V_per_m2": 8.52, "asymmetry": 0.5, "isotope": "17O", "quadrupole_coupling_size_MHz": 5.28, "highest_NQR_line_MHz": 1.51}, "O4": {"Vzz_1e21_V_per_m2": 7.49, "asymmetry": 0.38, "isotope": "17O", "quadrupole_coupling_size_MHz": 4.64, "highest_NQR_line_MHz": 1.36}, "O5": {"Vzz_1e21_V_per_m2": -7.24, "asymmetry": 0.06, "isotope": "17O", "quadrupole_coupling_size_MHz": 4.48, "highest_NQR_line_MHz": 1.34}, "O6": {"Vzz_1e21_V_per_m2": 9.15, "asymmetry": 0.56, "isotope": "17O", "quadrupole_coupling_size_MHz": 5.67, "highest_NQR_line_MHz": 1.61}}}, "structure": {"cell": {"a": 6.002, "b": 10.365, "c": 17.827}, "sites": [["Ba", "4b", 0, 0.1655, 0.25], ["Ba", "8c", 0.0071, 0.4991, 0.3674], ["Ba", "8c", 0.0231, 0.1629, 0.0155], ["Ir", "8c", 0.0072, 0.1673, 0.6782], ["O", "4a", 0.3689, 0, 0], ["O", "4b", 0, 0.6789, 0.25], ["O", "8c", 0.0203, 0.0118, 0.6192], ["O", "8c", 0.2165, 0.2431, 0.8838], ["O", "8c", 0.2345, 0.0959, 0.7508], ["O", "8c", 0.2416, 0.2392, 0.616]], "relaxed_in": "r²SCAN", "starting_structure": "a guess, made by putting other elements into another crystal's structure, and relaxing or resizing it with learned potentials"}, "ground_state": {"method": "r²SCAN", "program": "dft", "energy_above_hull_meV_per_atom": 0, "magnetic_order": "antiferromagnetic"}, "notes_on_the_results": {"notes": ["By Löwdin's projections in the DFT code, Ir's d orbitals hold 6.83 electrons, and dxy + dx²−y² − (dxz + dyz)/2 − dz² is +0.41, with z along the axis of Vzz. These counts move charge from anions to cations, so they compare only between sites with like neighbours, and to about 0.03 electron. A positive imbalance makes Vzz more positive, but uneven p orbitals, which aren't counted, often outweigh it.", "The gradient at Ir is less sure than the known error says.", "The remaining notes are on the crystal's structure and ground state.", "The crystal's relaxation began in space group Cmc2_1 with 34 atoms in the primitive cell, and didn't keep that symmetry.", "Without a U, the gap in r²SCAN of a compound with moments on an open d shell can be several times too narrow.", "By the formula's charges, its Ir has four 5d electrons, and in an octahedron spin–orbit coupling usually leaves such an ion with no moment (J = 0). So the real crystal may well have no moments on Ir, and no order of them. In our tests K₂OsBr₆ and Ba₂YIrO₆ kept their moments even with the coupling, though both are really non-magnetic (Warzanowski et al., doi:10.1103/PhysRevB.108.125120, 2023; and Hammerath et al., arXiv:1707.06027, 2017).", "We don't give the band gap with spin–orbit coupling, which is in doubt."]}, "run_times": {"this_property": ["r²SCAN single point with electric field gradients (68 atoms, 40 k-points, spin-polarised): 91 s on 16 vCPUs (Intel Xeon).", "r²SCAN single point (68 atoms, 40 k-points, spin-polarised): 9.1 min on 16 vCPUs (AMD EPYC).", "Together these used 2.8 vCPU-hours."]}}